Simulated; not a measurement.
{"material": "amorphous Ge₅Se₉₅", "family": "infrared chalcogenide glasses", "design": {"base": "Se", "second": "Ge", "second_percent": 5, "third": null, "third_percent": 0, "fourth": null, "fourth_percent": 0}, "nominal_atomic_percent": {"Ge": 5.0, "Se": 95.0}, "method": "One cell of this glass, which learned potentials quenched from the melt and DFT then relaxed. One cell's values scatter about the glass's. The melts were cooled under a load, which was chosen to bring six trial glasses near their measured densities. So fast a quench leaves more disorder than a real glass has, and the composition may really crystallise or unmix. VASP then calculated the cells in r²SCAN+rVV10 at one k-point, without spin. A cell counts as relaxed if no force is over 0.15 eV/Å. A learned potential proposes how the ions follow a strain or a field, and directions in which it slides are pinned. That can leave one cell's modulus a fifth too high. The moduli are Voigt's averages, an upper bound. Neighbours are counted within 0.4 Å of the sum of their covalent radii but not across four-membered rings, and their means are over the atoms. The mean bond length averages each kind of bond's median. The formation energy is from the elements' crystals and molecules, whose runs had their own cutoff and k-meshes, with no correction. The electrons' responses are plain r²SCAN's. The spectrum is of independent electrons on a finer mesh, with the empty bands raised by HSE06's shift. Tauc's line is fitted where α is 100,000 to 400,000 per cm. The index is at 1550 nm, from that spectrum alone. The index leaves out the defects' absorption, below the Tauc gap or under 0.25 eV in r²SCAN. A nearly gapless cell's index can be a fifth from the others'.", "check_against_measurements": {"summary": "Against measurements on chalcogenide films and glasses, this method's mean error, and its root-mean-square error in a change, were: density 3% low and 4% (32 cases, and 1 with no value); Young's modulus 14% low and 20% (32 cases); index 7% high and 11% (18 cases); dielectric constant κ 4% high and 24% (8 cases, and 2 with no value); Tauc gap 22% low and 29% (27 cases). Over amorphous materials of all sorts, they were 1% high and 2% for 50 bond lengths, and 1% high and 13% for 53 coordination numbers. Between like materials the Tauc gap did no better than predicting no change. There were too few cases to judge dielectric constant κ. No formation energy or thermal conductivity was compared.", "properties": {"density": {"bar": "met", "least_change_taken_as_resolved": "10%"}, "Young's modulus": {"bar": "missed, with an error in a change of 20%, against a bar of 13% and 44% for predicting no change", "least_change_taken_as_resolved": "22%"}, "refractive index": {"bar": "missed, with an error in a change of 11%, against a bar of 3.5% and 22% for predicting no change", "least_change_taken_as_resolved": "13%"}, "mean bond length": {"bar": "missed, with an error in a change of 2.7% among films, against a bar of 2% and 22% for predicting no change", "least_change_taken_as_resolved": "4%"}, "mean coordination number": {"bar": "missed, with an error in a change of 13% (15% among films), against a bar of 10% and 69% for predicting no change", "least_change_taken_as_resolved": "17%"}}, "failed": {"Tauc gap, between like materials": "an error in a change of 29%, against a bar of 9% and 24% for predicting no change"}}, "atoms_in_the_cell": {"Ge": 5, "Se": 95}, "density_g_per_cm3": 4.167, "youngs_modulus_gpa": 10.161, "mean_coordination": 2.1, "mean_bond_length_angstrom": 2.36, "formation_energy_ev_per_atom": 0.059, "static_dielectric_constant": 7.719, "refractive_index": 2.582, "tauc_gap_ev": 1.5, "bulk_modulus_gpa": 9.192, "shear_modulus_gpa": 3.861, "electronic_dielectric_constant": 6.564, "hse06_gap_between_levels_at_gamma_ev": 1.807, "failures": [], "structure_from_the_learned_potential": {"cubic_cell_side_angstrom": 14.603, "positions_angstrom": {"Ge": [[6.138, 2.427, 13.994], [3.187, 1.734, 14.035], [9.424, 3.426, 6.438], [8.619, 10.928, 10.685], [8.296, 14.173, 9.829]], "Se": [[12.06, 14.49, 14.057], [10.563, 2.058, 10.915], [12.632, 10.125, 9.951], [12.26, 6.461, 2.201], [10.371, 13.486, 8.773], [9.298, 13.493, 4.527], [3.67, 6.647, 4.754], [4.48, 12.09, 4.468], [8.301, 1.888, 10.351], [1.513, 8.662, 8.112], [13.724, 6.624, 11.369], [2.14, 4.561, 12.363], [12.947, 14.594, 3.797], [1.222, 1.938, 3.735], [1.962, 8.178, 10.34], [7.666, 4.235, 13.775], [4.691, 1.983, 12.166], [1.563, 5.034, 8.839], [5.332, 12.044, 9.725], [8.98, 6.534, 10.116], [6.689, 9.949, 1.562], [7.327, 0.466, 14.549], [0.68, 7.082, 1.898], [9.106, 1.092, 6.668], [6.653, 5.126, 3.176], [0.49, 13.809, 6.42], [0.737, 6.27, 13.047], [9.291, 11.26, 3.767], [11.668, 12.455, 0.505], [13.483, 11.984, 8.816], [8.887, 10.17, 0.817], [14.442, 10.207, 11.513], [3.008, 11.258, 12.073], [6.059, 2.566, 7.382], [12.558, 6.401, 4.507], [3.3, 6.249, 9.832], [2.983, 14.033, 14.582], [4.486, 2.877, 1.06], [0.199, 13.193, 2.947], [5.526, 11.879, 0.931], [3.888, 8.491, 1.959], [13.08, 13.684, 10.388], [4.41, 9.574, 6.92], [7.439, 4.512, 7.209], [13.575, 9.449, 13.556], [11.785, 4.389, 13.594], [6.985, 1.305, 5.645], [7.01, 7.385, 3.519], [1.774, 9.023, 2.797], [1.996, 5.257, 2.36], [13.729, 11.264, 0.441], [6.538, 10.003, 9.944], [12.674, 3.165, 1.871], [9.584, 6.684, 7.912], [3.938, 13.338, 12.492], [11.561, 10.828, 3.698], [1.114, 2.738, 13.585], [6.507, 13.505, 8.353], [2.818, 2.288, 7.432], [8.442, 8.563, 6.872], [11.712, 1.927, 8.842], [4.765, 4.641, 4.636], [8.466, 8.782, 13.508], [3.549, 8.221, 14.239], [10.048, 9.545, 11.966], [12.036, 9.947, 5.866], [0.491, 6.628, 7.371], [11.383, 3.971, 7.708], [6.078, 10.836, 5.799], [4.919, 7.348, 6.691], [12.75, 13.809, 5.979], [1.272, 4.165, 4.394], [10.383, 6.41, 13.898], [12.369, 4.7, 11.385], [3.39, 1.079, 4.021], [0.712, 14.08, 11.069], [13.604, 8.456, 5.052], [6.122, 5.931, 14.018], [6.847, 5.386, 10.303], [0.588, 1.847, 8.13], [9.87, 0.246, 2.67], [9.918, 6.1, 1.525], [13.483, 1.068, 0.941], [4.668, 9.779, 12.903], [9.673, 11.263, 8.553], [8.0, 1.469, 2.037], [12.05, 3.069, 4.125], [0.84, 1.735, 10.493], [3.486, 0.339, 6.287], [9.757, 3.876, 4.123], [5.804, 13.149, 2.906], [8.994, 7.846, 4.729], [5.852, 6.87, 11.734], [8.298, 12.946, 11.85], [0.776, 12.019, 4.88]]}}, "structure_relaxed_by_dft": {"cubic_cell_side_angstrom": 14.635, "positions_angstrom": {"Ge": [[6.037, 2.454, 14.24], [3.05, 1.816, 14.164], [9.611, 3.48, 6.431], [8.641, 10.998, 10.707], [8.463, 14.287, 10.043]], "Se": [[12.008, 14.53, 14.075], [11.105, 1.788, 10.592], [12.75, 10.052, 9.963], [12.259, 6.559, 2.011], [10.55, 13.524, 9.106], [9.161, 13.444, 4.583], [3.704, 6.878, 4.8], [4.655, 12.566, 4.3], [8.778, 1.963, 10.575], [1.226, 8.639, 7.731], [13.386, 6.659, 11.492], [1.971, 4.765, 12.572], [13.033, 14.458, 3.854], [1.158, 1.95, 4.068], [2.676, 8.163, 9.446], [7.592, 4.228, 13.95], [4.633, 2.0, 12.368], [1.07, 5.35, 9.292], [5.458, 12.251, 9.874], [8.385, 7.04, 10.356], [6.676, 9.833, 1.482], [7.381, 0.557, 0.074], [0.667, 6.869, 1.856], [9.226, 1.159, 6.774], [6.588, 5.079, 3.332], [0.645, 13.662, 6.436], [0.37, 6.331, 13.196], [9.234, 11.244, 3.717], [11.693, 12.462, 0.488], [13.696, 11.938, 8.971], [8.878, 9.921, 0.726], [14.473, 9.667, 11.552], [2.905, 11.42, 12.187], [6.262, 2.809, 7.482], [12.53, 6.377, 4.342], [3.299, 5.959, 8.78], [2.817, 14.157, 0.132], [4.329, 2.961, 1.191], [0.255, 13.092, 2.978], [5.581, 11.779, 0.755], [3.836, 8.427, 1.832], [13.339, 13.493, 10.727], [4.55, 9.938, 6.864], [7.709, 4.695, 7.206], [13.378, 9.395, 13.615], [11.662, 3.963, 13.403], [7.081, 1.441, 5.775], [7.219, 7.304, 3.517], [1.69, 8.896, 2.634], [1.993, 5.144, 2.646], [13.718, 11.256, 0.372], [6.545, 10.135, 9.918], [12.659, 3.154, 1.786], [9.636, 7.282, 8.433], [3.953, 13.407, 12.781], [11.518, 10.898, 3.65], [0.982, 2.838, 13.628], [6.656, 13.755, 8.545], [2.929, 2.265, 7.601], [8.47, 8.715, 6.913], [11.906, 1.823, 8.333], [4.785, 4.852, 4.913], [8.546, 8.619, 13.39], [3.437, 8.192, 14.14], [10.108, 9.577, 11.918], [12.027, 9.91, 5.766], [0.005, 6.476, 7.586], [11.67, 4.025, 7.542], [6.09, 11.361, 5.799], [5.177, 7.742, 6.512], [12.929, 13.705, 6.05], [1.199, 4.208, 4.706], [10.453, 6.069, 13.794], [12.274, 4.591, 11.236], [3.363, 1.188, 4.124], [0.891, 14.215, 11.157], [13.577, 8.399, 4.942], [6.139, 6.016, 14.09], [6.779, 5.179, 10.424], [0.632, 1.77, 8.085], [9.925, 0.17, 2.791], [9.943, 6.007, 1.382], [13.46, 1.062, 0.903], [4.496, 9.772, 12.798], [9.646, 11.436, 8.548], [8.281, 1.628, 2.065], [12.073, 3.066, 4.044], [0.728, 1.812, 10.435], [3.672, 0.431, 6.397], [9.788, 3.875, 4.082], [6.015, 13.251, 2.547], [9.103, 7.712, 4.884], [5.26, 6.178, 11.784], [8.334, 12.955, 12.01], [0.868, 11.886, 4.858]]}}, "run_times": ["melt and quench on a learned NEP in LAMMPS, and an anneal on PET-MAD-S 1.6, 6 runs (100 atoms): 659 to 1,454 s each on 4 vCPUs (AMD EPYC, Intel Xeon).", "r²SCAN+rVV10 relaxation in VASP, 6 runs (100 atoms): 532 to 2,334 s each on 16 vCPUs (AMD EPYC, Intel Xeon).", "r²SCAN response to a field in VASP, 4 runs (100 atoms): 1,470 to 2,421 s each on 16 vCPUs (AMD EPYC, Intel Xeon).", "r²SCAN+rVV10 force constants in VASP, 4 runs (100 atoms): 501 to 752 s each on 16 vCPUs (AMD EPYC).", "r²SCAN+rVV10 elastic constants in VASP, 6 runs (100 atoms): 792 to 1,431 s each on 16 vCPUs (AMD EPYC, Intel Xeon).", "HSE06 levels in VASP, 4 runs (100 atoms): 128 to 249 s each on 16 vCPUs (AMD EPYC).", "r²SCAN optical spectrum in VASP, 4 runs (100 atoms): 661 to 989 s each on 16 vCPUs (AMD EPYC)."]}